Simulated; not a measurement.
{"formula": "MoP", "space_group": "P-6m2", "property": "a calculation that gave no result", "of": {"calculation": "a search for hops in a learned potential", "settings": {"ion": "Mo", "by": "vacancy"}}, "method": {"name": "a search for hops in a learned potential, for the crystal as relaxed in r²SCAN", "program": "UPET 0.3.1, and the DFT code"}, "structure": {"cell": {"a": 3.235, "c": 3.182}, "sites": [["Mo", "1a", 0, 0, 0], ["P", "1d", "1/3", "2/3", 0.5]], "relaxed_in": "r²SCAN", "starting_structure": "a measured one from the Crystallography Open Database"}, "ground_state": {"method": "r²SCAN", "program": "dft", "energy_above_hull_meV_per_atom": 0, "magnetic_order": "none"}, "notes_on_the_results": {"notes": ["No barrier is given for Mo by vacancies, since the lowest path that was found between Mo's own sites needs a hop of 3.23 Å, while P's lie 2.45 Å from them, so that a cycle of jumps through those, which isn't tried, may be lower. So DFT had no sound path to calculate. The search ran in the learned potential PET-MAD, in a supercell of 54 atoms that repeats every 9.5 Å, with the crystal's lattice held. The vacancy and its saddles were then relaxed again in a cell of 324 atoms (16.8 Å), whose energies are given. Energies are counted from the vacancy's lowest form. The lowest hop is one of 3.23 Å along a, with its saddle at 4.11 eV. Of 3 candidate hops, 1 was followed to a saddle. As the potential relaxes them, without DFT, the hops that it followed to a saddle cross the crystal in the ab plane at 4.11 eV, which fails a check and may be far off. That figure doesn't count as a value. Every barrier, place, length and energy here, but the perfect crystal's, comes from structures that the learned potential relaxed and DFT didn't. Within one search, any second potential only recalculates the energies, with no atom moved, and its figures aren't given here."]}, "run_times": {"this_calculation": ["The learned potential PET-MAD, relaxations and nudged elastic bands for a vacancy's hops (53 atoms, at least 1 path, minima and saddles relaxed again with 323 atoms): 2.1 min on 16 vCPUs (AMD EPYC)."]}}